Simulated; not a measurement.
{"formula": "C14H10N4O4", "space_group": "P-1", "property": "relaxed structure and formation energy", "method": {"name": "r²SCAN+rVV10", "program": "dft", "known_error": "On molecular and organic crystals with hydrogen in our tests, none with a Hubbard U, it put 14 formation energies 0.1 eV per atom below their measured enthalpies, and made volumes 5% too small, on average. Its competing phases and elements may have used any of our builds. Put on one zero, their energies agreed within 0.13 meV per atom in nine of ten, but about one magnetic run in fifty ended in another state."}, "notes": ["The hull is built from a list of measured and predicted phases of these elements, in the same method. Most of those were relaxed by a learned potential and then loosely by DFT, which in a few left the potential's cell as it was.", "The formation energy leaves out zero-point energy, which matters with so much hydrogen.", "The cohesive energy is relative to free atoms, and not to free molecules.", "An organic compound can lie far above the hull and still keep, since its bonds change only over high barriers.", "The groups are judged by their atoms' distances, and leave out bonds to metals.", "A label such as C1 counts that element's sites, in the structure's order.", "The formation energy is relative to graphite, H₂ molecules, O₂ molecules and N₂ molecules.", "Our list of phases has no other structure of this formula, so none was compared.", "In a crystal of molecules, the gap in r²SCAN+rVV10 was typically 35 to 45% narrower than by G₀W₀ in our tests."], "structure": {"cell": {"a": 3.592, "b": 7.503, "c": 12.216, "alpha": 78.19, "beta": 83.83, "gamma": 82.75}, "sites": [["C", "2i", 0.0244, 0.0262, 0.3231], ["C", "2i", 0.0247, 0.2529, 0.7866], ["C", "2i", 0.1179, 0.7079, 0.3184], ["C", "2i", 0.1336, 0.0711, 0.8318], ["C", "2i", 0.1419, 0.8495, 0.3753], ["C", "2i", 0.2497, 0.5243, 0.3666], ["C", "2i", 0.4566, 0.5987, 0.9671], ["H", "2i", 0.0412, 0.142, 0.3621], ["H", "2i", 0.055, 0.3592, 0.8318], ["H", "2i", 0.2475, 0.0322, 0.913], ["H", "2i", 0.2556, 0.8209, 0.4563], ["H", "2i", 0.2291, 0.7399, 0.8349], ["O", "2i", 0.3008, 0.6021, 0.8746], ["O", "2i", 0.4704, 0.269, 0.9994], ["N", "2i", 0.1088, 0.9354, 0.7782], ["N", "2i", 0.3655, 0.3765, 0.405]], "relaxed_in": "r²SCAN+rVV10", "before_relaxation": {"source": "a measured one from the Crystallography Open Database", "space_group": "P-1", "cell": {"a": 3.684, "b": 7.582, "c": 12.451, "alpha": 78.26, "beta": 85.3, "gamma": 82.55}, "sites": [["C", "2i", 0.0241, 0.0222, 0.3221], ["C", "2i", 0.031, 0.2544, 0.7855], ["C", "2i", 0.1152, 0.7065, 0.3177], ["C", "2i", 0.1404, 0.0736, 0.8301], ["C", "2i", 0.1422, 0.8464, 0.3735], ["C", "2i", 0.2468, 0.5211, 0.3664], ["C", "2i", 0.4557, 0.5989, 0.9678], ["H", "2i", 0.0408, 0.1165, 0.3583], ["H", "2i", 0.0545, 0.3461, 0.8231], ["H", "2i", 0.2362, 0.0455, 0.8992], ["H", "2i", 0.2362, 0.8223, 0.4427], ["H", "2i", 0.253, 0.7095, 0.8465], ["O", "2i", 0.3019, 0.6027, 0.876], ["O", "2i", 0.475, 0.272, 0.9979], ["N", "2i", 0.1137, 0.938, 0.778], ["N", "2i", 0.3581, 0.375, 0.4049]]}}, "values": {"formation_energy_eV_per_atom": -0.187, "energy_above_hull_meV_per_atom": 279, "cohesive_energy_eV_per_atom": 5.25, "band_gap_eV": 2.82, "gap_is_direct": true, "least_direct_gap_eV": 2.82, "density_g_per_cm3": 1.55, "volume_Å3_per_atom": 9.96, "magnetic_order": "none", "covalent_groups_of_non_metals_per_formula_unit": {"C6H4N2": 2, "C2H2O4": 1}, "dimensions_of_bonding": 0, "is_polar": false, "nearest_neighbours_Å": {"H–O": 1.06, "C–H": 1.08, "C–N": 1.16, "C–O": 1.22, "C–C": 1.38}, "neighbours": {"C1 and C4": "1 H at 1.08 Å, 1 N at 1.33 to 1.34 Å and 1 C at 1.38 to 1.39 Å (N–C–C 122°)", "C2 and C5": "1 H at 1.08 Å and 2 C at 1.38 to 1.40 Å (C–C–C 118°)", "C3": "3 C (1 at 1.39, 1 at 1.40 and 1 at 1.43 Å)", "C6": "1 N at 1.16 Å and 1 C at 1.43 Å (N–C–C 178°)", "C7": "2 O at 1.22 and 1.31 Å (126° apart) and 1 C at 1.54 Å", "H1, H2, H3 and H4": "1 C at 1.08 Å", "H5": "1 O at 1.06 Å, facing 1 N at 1.52 Å (O–H···N 178°)", "O1": "1 H at 1.06 Å and 1 C at 1.31 Å", "O2": "1 C at 1.22 Å", "N1": "2 C at 1.33 and 1.34 Å (120° apart)", "N2": "1 C at 1.16 Å"}, "lowest_mixture_of_other_formulas": [{"formula": "NH4CH2O2N", "space_group": "Ibam", "share_of_atoms": 0.43, "formation_energy_eV_per_atom": -0.731, "structure_is_from": "the Materials Project"}, {"formula": "C", "share_of_atoms": 0.383}, {"formula": "NH4HCO3", "space_group": "Pccn", "share_of_atoms": 0.156, "formation_energy_eV_per_atom": -0.965, "structure_is_from": "the Materials Project"}, {"formula": "N2", "space_group": "P4_2/mnm", "share_of_atoms": 0.031, "formation_energy_eV_per_atom": -0.047, "structure_is_from": "the Materials Project"}], "energy_above_that_mixture_meV_per_atom": 279}, "measured": ["Measured at 298 K: a = 3.684 Å, b = 7.582 Å, c = 12.451 Å, α = 78.26°, β = 85.30° and γ = 82.55° (Zheng, Acta Crystallographica E, 2012; COD 2235319). The relaxed volume is 5.5% smaller. In the measured cell, the relaxed fractional coordinates put every atom but H within 0.04 Å of its measured place, and every H within 0.26 Å. A measured place of H is often rough, above all where it was found with X-rays, which hardly see H and put it too near the atom that it is bonded to.", "Measured: volume 10.53 Å³/atom (298 K, diffraction)."], "notes_on_the_results": {"notes": ["DFT reaches this structure both by itself and after a learned potential has taken the relaxation's first steps. No distortion of lower symmetry was looked for, except any that an order of spins or orbitals brings, so the crystal may be unstable against one.", "Its volume ends 5% smaller than in the measured structure from which it began. The calculation leaves out thermal and zero-point expansion.", "The strongest bonds, judged by their lengths, form separate C₆H₄N₂ and C₂H₂O₄ groups, and the shortest contact between those is H–N at 1.52 Å. Between atoms other than H it is O–N at 2.58 Å.", "No moments survive from a start with parallel spins.", "The band gap is direct, at the zone-boundary point k = (0.5, 0.5, 0). The valence bands are as high at the zone-boundary point k = (0.5, 0.5, 0.5), to within 0.01 eV. Here k is in the reciprocal axes of the conventional cell."]}, "run_times": {"relaxation_and_ground_state": ["The learned potential PET-MAD, first guess at the structure, which DFT may not use (32 atoms): 27 s on 4 vCPUs (AMD EPYC).", "r²SCAN+rVV10 single point, 2 runs (32 atoms, 30 k-points, spin-polarised): 9 to 13 s each on 16 vCPUs (AMD EPYC).", "r²SCAN+rVV10 relaxation, 4 runs (32 atoms): from 8 s (32 k-points, 2 steps) to 22 s (30 k-points, 15 steps) on 16 vCPUs (AMD EPYC), summing to 61 s.", "r²SCAN+rVV10 single point with band energies, 3 runs (32 atoms, 32 k-points): from 9 s (bands at 68 k-points) to 12 s (bands at 140 k-points) on 16 vCPUs (AMD EPYC), summing to 30 s.", "Together these used 32 vCPU-minutes."]}}